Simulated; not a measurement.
{"formula": "SrS3", "space_group": "P-42_1m", "property": "point defect", "of": {"defect": "O on S's site", "site": ["S", "4e", 0.1846, 0.6846, 0.4734]}, "method": {"name": "r²SCAN supercell at one k-point, searched from several starting structures in PBEsol, corrected for its size, and set against HSE06's band edges", "program": "VASP 6.6.1, with our DFT code for the band edges and the permittivity, and pydefect 0.10.1 for the correction", "known_error": "This sort of defect wasn't checked systematically, but donors' levels deeper than 0.1 eV were 0.4 eV from measured ones on average, and anion vacancies' 0.6 eV, and localised holes were up to 0.8 eV too deep; formation energies were 0.5 eV off for Schottky and Frenkel pairs, nearly all in halides, and a like calculation of neutral oxygen vacancies was 0.8 eV off."}, "notes": ["O₂ is taken as no richer than at 1000 K and 1 bar, and all else is at 0 K.", "An electron that might trap itself beside it wasn't sought. Only the nearest neighbours are listed, so longer bonds may be left out. HSE06 often makes so wide a gap too narrow, by a few tenths of an eV or, in the widest, by over 2 eV, so levels may lie further from one edge or both than is given, and one just inside the true gap may be missed. The edges' error also passes into the formation energies of charged states, and of those with a shallow or localised carrier.", "The remaining notes are on the crystal's structure and ground state.", "The gap in r²SCAN is typically 20 to 30% too narrow, by our tests."], "caution": "Some of these results are doubtful; see the notes after them.", "structure": {"cell": {"a": 6.752, "c": 3.961}, "sites": [["Sr", "2a", 0, 0, 0], ["S", "2c", 0, 0.5, 0.1936], ["S", "4e", 0.1846, 0.6846, 0.4734]], "relaxed_in": "r²SCAN", "starting_structure": "a calculated one from the Materials Cloud three-dimensional crystals database, as copied in the data set Massive Atomic Diversity"}, "values": {"host_band_gap_eV": 2.59, "stable_charges": [1, 0], "further_charges_may_be_stable": true, "transition_levels": [{"charges": "+1/0", "above_valence_band_eV": 0.69, "below_conduction_band_eV": 1.9, "kind": "hole localised at the defect"}], "formation_energy_with_fermi_level_at_valence_band_top_eV": {"+2": 1.06, "+1": 0.64, "0": 1.33}, "formation_energy_with_fermi_level_in_mid_gap_eV": 1.33, "growth_for_these_energies": {"favours_the_defect": "most", "chemical_potentials_from_elements_at_0_K_eV": {"O": -2.4, "S": 0.0}, "in_equilibrium_with": ["the phases into which the crystal would decompose, in its place", "elemental S", "solid SrS from the Materials Project", "solid SrSO₄ from the Materials Project"]}, "unpaired_electrons": {"+1": 1, "0": 0}}, "ground_state": {"method": "r²SCAN", "program": "our DFT code", "energy_above_hull_meV_per_atom": 40, "magnetic_order": "none"}, "notes_on_the_results": {"notes": ["Charges from +2 to −2 were calculated, in a supercell of 48 atoms whose images lie 9.5 Å apart. There, at one mean-value k-point, away from Γ, VASP relaxed 18 defect structures with PBEsol, and then, with r²SCAN, the best at each charge that the defect held. A relaxation stops, often at its first step in the second functional, once it is predicted to gain under 4 meV more in the first or 8 meV in the second, and that gain is counted. One that runs out of steps may have up to 50 meV left. The size correction (after Kumagai and Oba) uses a static permittivity of 11.3 to 14.2 by axis. Of two sites it is on the one that is lowest at a charge of 0, by 1.18 eV in PBEsol. Its other charges were started only there, and on another site its levels may differ.", "Aligned by the mean electrostatic potential, HSE06's valence-band top lies 0.45 eV below r²SCAN's, and its conduction-band bottom 0.25 eV above r²SCAN's, whose gap is 1.89 eV with the supercell's settings. Unless it is said below, a deep level stays put while those edges move, so its depth changes by that edge's shift.", "At the level (+1/0) the hole is localised on and around one S (one with 1 O and 1 S neighbours). Its energy is taken from the orbital that it empties, in the distorted cell with that orbital filled, since r²SCAN would spread it out, and moves with the valence-band top from r²SCAN to HSE06.", "At a charge of 0, it has 1 S at 1.62 Å, where S had 1 S at 2.08 Å, and lies 0.6 Å off the site. At a charge of −2, it has 3 Sr at 2.28 to 2.32 Å, where S had 1 S at 2.08 Å (of which 1 S is now 3.21 Å away), and lies 1.0 Å off the site, and 2 Sr atoms have moved 1.0 Å towards the defect's site. At a charge of +1 the defect has the localised hole. 40% of its orbital is on one S, with 28% on one O and 18% on another S nearby. The first S's bond to O, of 1.62 Å, shortens by 0.07 Å, and its bond to S, of 2.10 Å, shortens by 0.09 Å. Farther out, two Sr at 3.19 Å move most, by 0.23 Å outwards.", "At a charge of +2 it or the atoms near it can rearrange, but the best such structure that was found misses being stable by 0.42 eV where it comes nearest: it has 1 S at 1.54 Å, where S had 1 S at 2.08 Å (of which 1 S is now 4.42 Å away), and lies 2.0 Å off the site, and one S atom has moved 0.8 Å towards the defect's site.", "These energies put the crystal 40 meV per atom above its competing phases of other formulas, so it is taken as level with them, which narrows the chemical potentials' range or fixes them.", "The following capture's numbers are only for information, and aren't settled, since the energy of one of its two charges isn't. At a charge of −2 the defect can capture a hole from the valence-band top, which frees 1.85 eV. The atoms then rearrange, by 16.5 amu^½ Å in mass-weighted distance, and give 1.05 eV to phonons, so the emission peaks at 0.80 eV. Of that relaxation, 0.19 eV is the correction for the cell's size, mostly for the ions' polarisation beyond it. The motion and its forces are only those within the cell. An atom moves by 1.5 Å or more, so that distance is too long if a like site lies nearer. By the forces that set off that motion, the phonons' mean energy is 13 meV, and so the Huang–Rhys factor is 80. That makes the band 0.28 eV wide at half its height in the cold, and 0.55 eV at 300 K. The two states' parabolas cross 0.15 eV up, which is the classical barrier to capture without light. Any error in HSE06's gap passes into these energies. This capture is at the level (−1/−2), 1.85 eV above the valence-band top and 0.74 eV below the conduction-band bottom. That isn't among the levels above, since the state at a charge of −1 misses being stable by 0.24 eV where it comes nearest. In that state, with one unpaired electron and 91% of the atoms' spin on three S, it has 1 S at 1.61 Å, where S had 1 S at 2.08 Å, and lies 0.8 Å off the site.", "At a charge of −2, but for the move of the conduction-band bottom to HSE06's, electrons are bound hardly more deeply than in the perfect crystal, if at all, and may lie on the host. So that charge isn't counted. By this method a hole also traps itself in the perfect crystal, by perhaps 0.19 eV, so no more than the rest of its depth binds it to the defect. Whether a charge more negative than 0 is stable isn't known, since that turns on an energy that this method can't give.", "These numbers aren't settled, and are only for information. With the Fermi level at the valence-band top, the formation energy came out at 3.66 eV at a charge of −1 and 5.51 eV at −2. Counted from the valence-band top, the runs put the level (0/−2) at 2.09 eV.", "The remaining notes are on the crystal's structure and ground state.", "Another structure of this formula, one from the Materials Project in space group Aea2, lies 7 meV per atom below the crystal."]}, "run_times": {"this_property": ["Our DFT code, r²SCAN single point (8 atoms, 48 k-points): 5 s on 4 vCPUs (AMD EPYC).", "Our DFT code, HSE06 single point with band energies (8 atoms, 54 k-points, bands at 3 k-points): 29 s on 16 vCPUs (AMD EPYC).", "Our DFT code, r²SCAN single point with band energies (8 atoms, 108 k-points, bands at 4 k-points): 8 s on 4 vCPUs (AMD EPYC).", "Our DFT code, r²SCAN DFPT Γ-point phonons, permittivity and Born charges with their ground state (8 atoms, 80 k-points, further k-points of its own for the field's response): 18 s on 16 vCPUs (AMD EPYC).", "pydefect, finite-size charge corrections, 33 runs: 2 to 6 s each on 4 vCPUs, summing to 1.7 min.", "Its runs, timed or not, include those on the perfect crystal, and any on an element, but not those behind its hull of competing phases."]}}